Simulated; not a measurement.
{"formula": "HfTiPd", "space_group": "P4/mmm", "property": "Bader charges", "method": {"name": "r²SCAN, with Bader's analysis of the density", "program": "our DFT code", "known_error": "In our tests on over 100 crystals, our DFT code's and VASP's mean charges of an element differed by 0.01 e in the median, and by about 0.3 e at most, in perchlorates, where our DFT code's match a calculation with all the electrons."}, "notes": ["Sites are numbered by element in the order of the structure's list, and are given only where an element's atoms differ by 0.05 e or more.", "A Bader charge is not an oxidation state: in a salt it's usually smaller, and in an alloy it also counts how the atoms share the space.", "Our own script averages the atoms' charges, and gives any maximum of the density on a bond between two like atoms of a non-metal or metalloid to those atoms.", "Electrons between the atoms, as in an electride, count as an atom's unless the density has a maximum there.", "The values leave out spin–orbit coupling."], "values": {"mean_charges_e": {"Hf": 0.49, "Ti": 0.97, "Pd": -1.46}, "charges_of_unlike_sites_e": {"Pd1": -1.52, "Pd2": -1.4}, "mean_basin_volumes_Å3": {"Hf": 18.7, "Ti": 12.3, "Pd": 21.9}}, "structure": {"cell": {"a": 3.16, "c": 10.608}, "sites": [["Hf", "2g", 0, 0, 0.3291], ["Ti", "2h", 0.5, 0.5, 0.1505], ["Pd", "1a", 0, 0, 0], ["Pd", "1d", 0.5, 0.5, 0.5]], "relaxed_in": "r²SCAN", "starting_structure": "a calculated one from the Open Quantum Materials Database"}, "ground_state": {"method": "r²SCAN", "program": "our DFT code", "energy_above_hull_meV_per_atom": 17, "magnetic_order": "none"}, "run_times": {"this_property": ["Our DFT code, r²SCAN single point with Bader charges (6 atoms, 864 k-points): 45 s on 4 vCPUs (Intel Xeon)."]}}